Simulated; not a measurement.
{"title": "Diffusion of Ni through ZrB₂, by Zr vacancies", "series": ["Guests in ZrB₂, on the Zr site", "Ni in conducting borides, oxides and phosphides, on a metal's site"], "method": "Plane-wave PAW DFT in our DFT code, in a neutral periodic cell of the ideal crystal, of fixed size, at 0 K, with no zero-point energy or spin–orbit coupling. The learned potential PET-OMat-S 1.0 proposed starting structures, and gives none of the values. r²SCAN relaxed them with quicker settings: a 2×2×2 k-mesh, a smearing of 0.2 eV, coarser grids, larger cores for a host's late metals, and plane waves that fade out around 390 eV. r²SCAN's energies are single points at those structures, on a 5×5×5 mesh (interpolated from a coarser one) with that cutoff at 510 eV and a search for lower electronic and magnetic states, and are extrapolated from a smearing of 0.1 eV to none. PBEsol, RPBE and optB86b-vdW gave single points on the coarse mesh, with spin only where r²SCAN has moments and with those structures stretched to each one's own lattice, and take r²SCAN's correction for the mesh. HSE06 did likewise at r²SCAN's lattice, for r²SCAN's lowest form and highest saddle alone, though a hybrid on so coarse a mesh is unreliable in a conductor.", "search": "The potential found 11 forms and tried 81 paths between them. r²SCAN then made 16 relaxations, screened the saddles that could matter by single points, and made 10 climbing-image elastic bands, from bent starts. No saddle's vibrations were calculated. The search allows one vacancy, within 5.8 Å of the guest, and at most one host atom on a wrong site, so it leaves out clusters of vacancies. This is diffusion through the perfect lattice, while in a real film grain boundaries are often much faster.", "definitions": "The migration barrier is the highest saddle of the lowest path found on which the guest can travel without end, over the defect's lowest form. The pair has to travel as a whole, so the vacancy must also get round the guest, or leave it and come back. A binding energy is positive where the two attract. The activation energies are the highest saddle over the lone guest on its site, with and without the cost of making the vacancy, and hold at low temperature while few guests are paired. But where a vacancy costs less than the binding energy, most guests on these sites are paired in equilibrium, so the one with equilibrium vacancies counts from the pair, and equals the migration barrier. Clusters aren't allowed for. A guest that prefers another sort of site has to pay that difference too. A removed host atom goes to a reservoir at either of two limits. Each is where the host meets that pure element (hexagonal close-packed Zr; α-rhombohedral B) or, if that comes first, where the other element's vacancies cost nothing. Each method has its own limits, which are named as in r²SCAN. These are outer bounds, which ignore antisites, the host's other compounds and any that the guest would form. A relaxation volume is by how much the defect would swell the crystal at a fixed shape (which the bulk modulus also assumes), and directions are on the conventional cell's three axes.", "known_errors": "Against measurements, the main method's activation energies with equilibrium vacancies, taken at a pure element's chemical potential or midway between the two and not at these records' narrower limits, were 51% off on average (2.25 eV, and at worst 101% too high, for Mo in MoSi₂) for 10 cases in TiC, ZrC, NbC, NiAl, MoSi₂, TiSi₂, CoSi₂ and TiN, and 9 were too high. That misses our mark for the values. The other functionals erred alike. The cell's size and the search's limits explain a part. The rest, which wasn't tested, is probably that real samples are off stoichiometry, and diffuse by clusters of defects or along boundaries. So diffusion in a real film may be many decades faster. The barrier wasn't checked apart from the other terms. In tests, a final mesh 1.6 times as dense moved 9 barriers by 0.01 eV on average (0.4% of their size, and 0.03 eV at most), and 21 vacancies' formation energies by 0.03 eV on average (1.4% of their size, and 0.13 eV at most). Cells of twice the size moved 14 barriers by 0.09 eV on average (3.0% of their size, and 0.39 eV at most), and 12 vacancies' formation energies by 0.07 eV on average (2.3% of their size, and 0.29 eV at most). VASP in our DFT code's place moved 7 barriers by 0.01 eV on average (0.3% of their size, and 0.02 eV at most), and 4 vacancies' formation energies by 0.01 eV on average (0.3% of their size, and 0.02 eV at most). The search can miss a lower path or form. Of 53 routes that a test searched again, twice as hard and with other potentials, 4 ended with a saddle or a resting form over 0.1 eV lower, and 2 with one that much higher, by up to 23% of the barrier. Binding energies are less sure in proportion. The denser mesh moved 7 of them by 0.03 eV on average (9% of their size, and 0.06 eV at most), and the larger cells moved 10 by 0.04 eV (10%, and 0.14 eV at most).", "doubts": ["Some of these results are doubtful; see the notes after them."], "host": {"name": "ZrB₂", "structure": "AlB₂ type", "space_group": "P6/mmm (191)", "r²SCAN lattice constants, Å": [3.168, 3.168, 3.551], "r²SCAN bulk modulus, GPa": 243, "supercell": "192 sites, at least 12.67 Å from their images", "formation energy, eV per atom": {"r²SCAN": -1.07, "PBEsol": -1.08, "RPBE": -1.0, "optB86b-vdW": -1.05}, "r²SCAN mean Bader charges, e": {"Zr": 1.65, "B": -0.83}, "r²SCAN chemical potentials, in eV from the pure elements'": {"Zr-rich": {"Zr": 0.0, "B": -1.6}, "B-rich": {"Zr": -3.2, "B": 0.0}}}, "values": {"migration barrier, eV": {"r²SCAN": 4.06, "PBEsol": 4.24, "RPBE": 3.98, "optB86b-vdW": 4.04, "HSE06": 4.21}, "vacancy's formation energy, eV": {"against pure Zr": {"r²SCAN": 5.22, "PBEsol": 5.71, "RPBE": 5.01, "optB86b-vdW": 5.4}, "Zr-rich": {"r²SCAN": 5.22, "PBEsol": 5.71, "RPBE": 5.01, "optB86b-vdW": 5.4}, "B-rich": {"r²SCAN": 2.02, "PBEsol": 2.47, "RPBE": 2.02, "optB86b-vdW": 2.24}}, "activation energy with equilibrium vacancies, eV": {"Zr-rich": {"r²SCAN": 9.45, "PBEsol": 10.05, "RPBE": 9.09, "optB86b-vdW": 9.53}, "B-rich": {"r²SCAN": 6.25, "PBEsol": 6.81, "RPBE": 6.1, "optB86b-vdW": 6.37}}, "binding energy of the lowest pair, eV": {"r²SCAN": -0.17, "PBEsol": -0.1, "RPBE": -0.1, "optB86b-vdW": -0.09}, "activation energy at a fixed concentration of vacancies, eV": {"r²SCAN": 4.23, "PBEsol": 4.34, "RPBE": 4.08, "optB86b-vdW": 4.13}, "the path's highest hop that moves the guest": {"in which": "the guest moves 1.86 Å", "its top over the lowest pair, eV": {"r²SCAN": 0.79, "PBEsol": 0.93, "RPBE": 0.81, "optB86b-vdW": 0.82}}, "directions": "That barrier is for travel within the (0 0 1) plane or any equivalent. No way in all three dimensions was established. A vacancy that goes further than 5.8 Å from the guest wasn't tried, and might open more directions at that barrier.", "agreement": "r²SCAN, PBEsol, RPBE and optB86b-vdW put the migration barrier from 3.98 to 4.24 eV, a spread of 6% of r²SCAN's value."}, "rates": {"about": "Each is log₁₀ of a rate in s⁻¹, as ν exp(−E/kT) with that functional's energy. ν is 4.8 THz, the frequency in a sine-shaped well of the limiting hop's r²SCAN height, length and mass. That leaves out the entropy and the number of equivalent hops, which can add two or more decades, and an error of 0.1 eV is 0.75 decades at 400 °C.", "one pair's passages over the highest saddle": {"100 °C": {"r²SCAN": -42.2, "PBEsol": -44.6, "RPBE": -41.1, "optB86b-vdW": -41.9}, "400 °C": {"r²SCAN": -17.7, "PBEsol": -19.1, "RPBE": -17.1, "optB86b-vdW": -17.5}, "800 °C": {"r²SCAN": -6.4, "PBEsol": -7.2, "RPBE": -6.0, "optB86b-vdW": -6.3}}}, "the lowest form, in r²SCAN": {"form": "The guest lies off the sites, 0.7 Å from the nearest. Empty sites: Zr (0.7 Å from the guest), Zr (3.2 Å from the guest).", "guest's nearest atoms' distances, Å": {"B": [2.12, 2.13, 2.13, 2.13, 2.15, 2.15]}, "guest's Bader charge, e": 0.23, "guest's Bader volume, Å³": 11.7, "guest's moment, μB": 0.0, "relaxation volume, Å³": -6.0, "atoms around the guest (x y z from it, Å)": "B -1.57 -0.90 1.11; B 1.57 0.91 1.11; B 0.02 -1.82 1.12; B 1.57 -0.92 1.12; B -0.01 1.84 1.11; B -1.59 0.93 1.11; Zr -0.01 0.02 2.89; B 1.54 0.90 -2.49; B -1.55 -0.89 -2.49; B 1.55 -0.91 -2.52; B 0.01 -1.80 -2.52; B -0.01 1.82 -2.50; B -1.57 0.92 -2.50; Zr 3.08 -0.02 -0.70; Zr -1.52 -2.69 -0.70; Zr -3.12 0.01 -0.71; Zr 1.55 2.72 -0.71; Zr -1.57 2.72 -0.70"}, "the highest saddle, in r²SCAN": {"on a hop in which": "an atom of Zr moves 3.02 Å", "that atom's nearest atoms' distances, Å": {"B": [2.16, 2.16, 2.48, 2.48, 2.57, 2.57, 2.67, 2.67], "Ni": [2.71]}, "guest's nearest atoms' distances, Å": {"B": [2.14, 2.14, 2.33, 2.34, 2.38, 2.38], "Zr": [2.63, 2.65, 2.71]}, "guest's Bader charge, e": 0.0, "guest's Bader volume, Å³": 11.3, "guest's moment, μB": 0.0, "relaxation volume, Å³": -1.6, "atoms around the guest (x y z from it, Å)": "B -1.00 0.61 -1.79; B -1.00 0.61 1.79; B -0.95 -1.19 -1.77; B -0.95 -1.19 1.77; B 0.59 1.47 -1.77; B 0.59 1.47 1.78; Zr -2.61 -0.30 0.00; Zr -1.01 2.45 0.00; Zr 2.42 -1.22 0.00; B 0.66 -2.11 -1.80; B 0.66 -2.11 1.80; B 2.18 0.56 -1.84; B 2.18 0.56 1.84; Zr -0.88 -2.98 0.00; Zr 2.17 2.31 0.00; B 2.19 -1.24 -2.15; B 2.19 -1.24 2.15; B -2.59 1.53 -1.78; B -2.59 1.53 1.78"}, "path": {"about": "Energies here are r²SCAN's with the quicker settings, over form A, which is the lowest with the final ones. These hops can be repeated without end, and each round advances the guest by 1.58 Å along [1 0 0] on average.", "forms": {"A": {"energy, eV": 0.0, "form": "The guest lies off the sites, 0.7 Å from the nearest. Empty sites: Zr (0.7 Å from the guest), Zr (3.2 Å from the guest)."}, "B": {"energy, eV": 0.13, "form": "The guest is on a site of Zr, 0.65 Å from its centre. Empty site: Zr (2.5 Å from the guest)."}}, "hops": [{"from": "A", "to": "A", "in which": "an atom of Zr moves 3.02 Å", "top, eV": 3.99}, {"from": "A", "to": "B", "in which": "the guest moves 0.94 Å", "top, eV": 0.2}, {"from": "B", "to": "B", "in which": "the guest moves 1.86 Å", "top, eV": 0.77}, {"from": "B", "to": "A", "in which": "the guest moves 0.94 Å", "top, eV": 0.2}]}, "notes_on_the_results": {"doubts": ["A host atom's hop limits the path, and atoms can take wrong sites well under its top. Cycles with two host atoms on wrong sites weren't tried, so the barrier is an upper bound.", "The search stopped with hops still untried that might give a lower path."]}, "run_times": ["r²SCAN relaxation of the perfect supercell, in our DFT code (192 atoms): 78 s on 16 vCPUs (AMD EPYC).", "r²SCAN single points at the full cutoff, on the fine mesh with a search for lower electronic states, and on the coarse mesh, in our DFT code, 4 runs (191 to 192 atoms): 415 to 2,160 s each on 32 vCPUs (AMD EPYC, AMD EPYC 9755).", "single points in PBEsol, RPBE, optB86b-vdW, in our DFT code, 4 runs (191 to 192 atoms): 296 to 2,557 s each on 8 vCPUs (AMD EPYC, Intel Xeon).", "relaxations of a reference crystal or molecule in each functional, in our DFT code, 8 runs (1 to 36 atoms): 7 to 52 s each on 8 vCPUs (AMD EPYC).", "a search for forms and paths with the learned potential PET-OMat-S 1.0, which only proposes structures (191 atoms): 2,986 s on 8 vCPUs (AMD EPYC).", "a stretch of the search for the lowest path, which is many r²SCAN relaxations and elastic bands, in our DFT code, 8 runs (191 atoms): 4 to 13,269 s each on 16 vCPUs (AMD EPYC, Intel Xeon).", "r²SCAN single points at the full cutoff, on the fine mesh with a search for lower electronic states, and on the coarse mesh, in our DFT code, 3 runs (191 atoms): 1,163 to 1,368 s each on 16 vCPUs (Intel Xeon).", "single points in HSE06, in our DFT code (191 atoms): 79 s on one H100.", "a search for single sites' forms with the learned potential PET-OMat-S 1.0, which only proposes structures, 2 runs (191 to 192 atoms): 245 to 496 s each on 4 vCPUs (AMD EPYC, Intel Xeon).", "r²SCAN relaxations of one site, in our DFT code, 2 runs (191 to 192 atoms): 77 to 219 s each on 8 vCPUs (AMD EPYC)."]}